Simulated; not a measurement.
{"formula": "EuHf(AsO4)2", "space_group": "C2", "property": "relaxed structure and formation energy", "method": {"name": "r²SCAN", "program": "dft", "known_error": "On oxides and halides in our tests, it missed measured formation enthalpies by 0.07 eV per atom and volumes by 1% on average. Its competing phases and elements may have used any of our builds. Put on one zero, their energies agreed within 0.13 meV per atom in nine of ten, but about one magnetic run in fifty ended in another state."}, "notes": ["A learned potential took the relaxation's first steps, and DFT finished it. No distortion of lower symmetry was looked for, except any that an order of spins or orbitals brings, so the crystal may be unstable against one.", "The values with spin–orbit coupling rest on a further run, with no atom moved and the spins started along c. All the others leave it out.", "The hull is built from a list of measured and predicted phases of these elements, in the same method. Most of those were relaxed by a learned potential and then loosely by DFT, which in a few left the potential's cell as it was.", "In our tests the cohesive energies of 22 transition metals missed by 0.4 eV per atom on average, and a compound carries its elements' errors in proportion.", "A label such as O1 counts that element's sites, in the structure's order.", "Our list of phases has no other structure of this formula, so none was compared.", "r²SCAN can make the volume of a compound of divalent Eu 5% too small.", "Going by its formulas, the lowest mixture of competing phases holds more trivalent Eu than the crystal does. r²SCAN binds that ion too weakly, and so puts the crystal too low against that mixture, by up to about 50 meV per atom.", "Its gap is called direct or indirect in the zone of the magnetic cell, which is twice as large as the crystal's primitive cell and folds its bands. r²SCAN puts europium's filled 4f states too high, so the real gap may be much wider than r²SCAN's.", "With spin–orbit coupling a gap in r²SCAN is usually too narrow, so it needn't be nearer the real one than the gap without.", "r²SCAN can choose the wrong magnetic order, or give one to a crystal that really has none."], "caution": "Some of these results are doubtful; see the notes after them.", "values": {"formation_energy_eV_per_atom": -2.364, "energy_above_hull_meV_per_atom": 69, "cohesive_energy_eV_per_atom": 5.45, "band_gap_eV": 0.18, "gap_is_direct": false, "least_direct_gap_eV": 0.2, "density_g_per_cm3": 5.74, "volume_Å3_per_atom": 14.68, "magnetic_order": "antiferromagnetic", "kind_of_order_is_decided_in_this_method": false, "net_moment_μB_per_formula_unit": 0.0, "formation_energy_with_spin_orbit_eV_per_atom": -2.361, "band_gap_with_spin_orbit_eV": 0.0, "dimensions_of_bonding": 3, "is_polar": true, "nearest_neighbours_Å": {"As–O": 1.66, "Hf–O": 2.03, "Eu–O": 2.57}, "neighbours": {"Eu": "8 O at 2.57 to 2.92 Å", "Hf": "6 O (2 at 2.03, 2 at 2.09 and 2 at 2.11 Å) [HfO₆ octahedron, angles 84 to 101°]", "As": "4 O (1 at 1.66, 1 at 1.68 and 2 at 1.71 Å) [AsO₄ tetrahedron, angles 105 to 118°]", "O1 and O2": "1 As at 1.71 Å, 1 Hf at 2.09 to 2.11 Å (As–O–Hf 132°) and 1 Eu at 2.57 to 2.69 Å", "O3": "1 As at 1.66 Å and 2 Eu at 2.59 and 2.92 Å", "O4": "1 As at 1.68 Å and 1 Hf at 2.03 Å (As–O–Hf 139°)"}, "shortest_distances_of_other_pairs_Å": {"Eu–Hf": 3.77}, "lowest_mixture_of_other_formulas": [{"formula": "EuAsO4", "space_group": "I4_1/a", "share_of_atoms": 0.5, "formation_energy_eV_per_atom": -2.302, "structure_is_by_analogy": true}, {"formula": "Hf2O(AsO4)2", "space_group": "C2/m", "share_of_atoms": 0.271, "formation_energy_eV_per_atom": -2.492, "structure_is_by_analogy": true}, {"formula": "HfO2", "space_group": "P2_1/c", "share_of_atoms": 0.125, "formation_energy_eV_per_atom": -3.802, "structure_is_from": "the Materials Project"}, {"formula": "As2O3", "space_group": "P2_1/c", "share_of_atoms": 0.104, "formation_energy_eV_per_atom": -1.265, "structure_is_from": "the Materials Project"}], "energy_above_that_mixture_meV_per_atom": 69}, "structure": {"cell": {"a": 8.379, "b": 5.583, "c": 7.533, "beta": 91.95}, "sites": [["Eu", "2a", 0, 0, 0], ["Hf", "2b", 0, 0.9544, 0.5], ["As", "4c", 0.1328, 0.4518, 0.2723], ["O", "4c", 0.0066, 0.2151, 0.302], ["O", "4c", 0.0304, 0.7146, 0.2866], ["O", "4c", 0.2065, 0.4121, 0.0732], ["O", "4c", 0.2387, 0.9448, 0.5518]], "relaxed_in": "r²SCAN", "before_relaxation": {"source": "a calculated one from the Alexandria database", "space_group": "C2", "cell": {"a": 8.558, "b": 5.665, "c": 7.569, "beta": 91.05}, "sites": [["Eu", "2a", 0, 0, 0], ["Hf", "2b", 0, 0.9586, 0.5], ["As", "4c", 0.1381, 0.4575, 0.2725], ["O", "4c", 0.0143, 0.2151, 0.3004], ["O", "4c", 0.032, 0.7195, 0.288], ["O", "4c", 0.214, 0.4232, 0.0699], ["O", "4c", 0.2339, 0.9531, 0.5511]]}}, "notes_on_the_results": {"notes": ["Through its 8 O, Eu shares edges with 2 Hf and 2 As, and corners with 4 Eu and 4 As. Through its 6 O, Hf shares edges with 2 Eu, and corners with 6 As. Through its 4 O, As shares an edge with 1 Eu, and corners with 2 Eu and 3 Hf.", "The formation energy is relative to distorted bcc Eu (antiferromagnetic in r²SCAN), hcp Hf, black As (not its usual form) and O₂ molecules.", "The EuAsO₄ in the mixture lies 9 meV per atom below a measured form, which is in space group I4_1/amd (COD 8103016).", "The magnetic order is undecided, since the lowest states are too close to rank with confidence.", "With spin–orbit coupling any gap is at most 0.04 eV."]}, "run_times": {"relaxation_and_ground_state": ["The learned potential PET-OMat, first guess at the structure, which DFT may not use (12 atoms): 8 s on 4 vCPUs (Intel Xeon).", "r²SCAN single point, 5 runs (12 atoms, spin-polarised): from 21 s (108 k-points, light settings) to 39 s (128 k-points, light settings) on 4 vCPUs (Intel Xeon), summing to 2.8 min.", "r²SCAN single point, 8 runs (spin-polarised): from 11 s (12 atoms, 256 k-points) to 43 s (24 atoms, 54 k-points, light settings) on 16 vCPUs, summing to 3.7 min.", "r²SCAN relaxation (12 atoms, 240 k-points, spin-polarised, 7 steps): 23 s on 16 vCPUs (AMD EPYC).", "r²SCAN single point with band energies, 3 runs (24 atoms, spin-polarised): from 27 s (36 k-points, bands at 11 k-points) to 2.3 min (120 k-points, bands at 137 k-points) on 16 vCPUs (Intel Xeon), summing to 4.0 min.", "r²SCAN+SOC single point with band energies (24 atoms, 36 k-points, bands at 11 k-points): 23 s on 16 vCPUs (AMD EPYC).", "Together these used 2.5 vCPU-hours."]}}